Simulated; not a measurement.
{"formula": "Au2AgSn", "space_group": "Fm-3m", "property": "orbital make-up of the electronic states", "method": {"name": "r²SCAN, with Löwdin's projections of the states", "program": "our DFT code", "known_error": "In our tests on 61 crystals, our DFT code and VASP agreed within 0.05 eV on a centre and 1 point on a share nine times in ten, but another choice of orbitals often changes a share by 10 to 60% of itself, and typically moves a centre by 0.1 eV, or by 0.3 for an early metal's d and 0.7 for a metal's p."}, "notes": ["Our DFT code projects the states on free atoms' orbitals, made orthogonal by Löwdin's method, and our own script averages over energy, so counts and shares are approximate.", "A shell's centre is the mean energy of the middle 80% of its filled states, over all its element's atoms, and its marks are the means around their 10% and 90% points. Its count includes its share of the bonds, so a formally empty shell has one too.", "Energies are from the Fermi level, and states are counted down to −12 eV, or −17 for Sn 5s and Sn 5p. A shell may have gaps between its marks, so its centre is a mean and needn't be a level. Weight in a distant band can pull a mark far out, and the centre too.", "Densities of states are of both spins, and are converged to about 5%, except beside narrow peaks and in dips. Those at the Fermi level are averaged over about 0.1 eV, so beside a steep edge they take in its tail.", "These states are calculated without spin–orbit coupling, which would split Au 5d and Sn 5p."], "caution": "Some of these results are doubtful; see the notes after them.", "values": {"filled_shells": {"Au 5d": {"electrons_per_atom": 9.7, "centre_eV": -4.64, "lower_mark_eV": -6.1, "upper_mark_eV": -3.2}, "Ag 4d": {"electrons_per_atom": 9.9, "centre_eV": -4.69, "lower_mark_eV": -6.0, "upper_mark_eV": -3.4}, "Sn 5s": {"electrons_per_atom": 1.8, "centre_eV": -6.97, "lower_mark_eV": -9.7, "upper_mark_eV": -0.8}, "Sn 5p": {"electrons_per_atom": 2.9, "centre_eV": -3.95, "lower_mark_eV": -6.8, "upper_mark_eV": -0.8}}, "states_at_the_fermi_level_per_eV_per_atom": 0.22, "mean_states_per_eV_per_atom_in_ranges_from_the_fermi_level": {"−1.5 to 0 eV": 0.34, "−0.3 to 0 eV": 0.28, "0 to 0.3 eV": 0.17, "0 to 1.5 eV": 0.26}, "shares_at_the_fermi_level_percent": {"Sn 5p": 34, "Au 5d": 12, "Sn 5s": 10, "Ag 4d": 4, "the rest": 40}, "states_at_the_fermi_level_per_eV_per_atom_of_its_element": {"Au 5d": 0.05, "Ag 4d": 0.033, "Sn 5s": 0.09, "Sn 5p": 0.3}}, "structure": {"cell": {"a": 6.757}, "sites": [["Au", "8c", 0.25, 0.25, 0.25], ["Ag", "4a", 0, 0, 0], ["Sn", "4b", 0.5, 0.5, 0.5]], "relaxed_in": "r²SCAN", "starting_structure": "a calculated one from the Alexandria database"}, "ground_state": {"method": "r²SCAN", "program": "our DFT code", "energy_above_hull_meV_per_atom": 78, "magnetic_order": "none"}, "notes_on_the_results": {"notes": ["Within 1.5 eV of the Fermi level the density of states, per eV and atom and averaged over about 0.1 eV, is highest (0.43) at the upper end of that range. Within 1.5 eV of the Fermi level it is lowest (0.16) at +0.30 eV.", "The rest of the states lies in shells that aren't named, such as most elements' outer s, or in no orbital, as between the atoms. At the Fermi level it is so large that the named shells are a poor description. Most metals' empty p shells aren't projected on, so their neighbours' counts and shares take in part of that weight."]}, "run_times": {"this_property": ["Our DFT code, r²SCAN single point with density of states (4 atoms, 9×9×9 k-mesh, 17×17×17 k-mesh for the density of states): 17 s on 4 vCPUs (Intel Xeon)."]}}